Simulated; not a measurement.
{"formula": "AcAlPuO6", "space_group": "P312", "property": "electric field gradients and quadrupole couplings", "method": {"name": "r²SCAN+U (U = 1 eV on Pu)", "program": "dft", "known_error": "In our tests on 74 crystals, none a known magnet or with a U, 83 quadrupole couplings lay typically 10% from the measured ones, but small ones can be far off, and in four salts with nearly degenerate d orbitals Fe's Mössbauer splittings were mostly 1.6 to 3 times too large."}, "notes": ["The gradients are for atoms at rest. Vzz is the tensor's principal value of largest size. A coupling is the size of eQVzz/h, for the isotope's tabulated quadrupole moment Q (Stone, IAEA, INDC(NDS)-0833, 2021).", "Spin–orbit coupling is left out, which can move the gradients at and beside Pu. In our tests it moved some heavy elements' by next to nothing, and Bi's in Bi₂Se₃ by over half.", "We haven't compared a gradient at Ac with measurement, so the known error doesn't cover it.", "The gradients are those of the magnetic state, whose order, uneven filling of the orbitals or slight distortion can give a site a gradient or an asymmetry that the structure's symmetry forbids. Where it makes a site's atoms differ, the largest is given. An NQR line leaves out the hyperfine field of that order, which would split it.", "The remaining notes are on the crystal's structure and ground state.", "With spin–orbit coupling a gap in r²SCAN+U is usually too narrow, so it needn't be nearer the real one than the gap without.", "r²SCAN+U can choose the wrong magnetic order, or give one to a crystal that really has none."], "caution": "Some of these results are doubtful; see the notes after them.", "structure": {"cell": {"a": 5.265, "c": 5.426}, "sites": [["Al", "1a", 0, 0, 0], ["Ac", "1d", "1/3", "2/3", 0.5], ["Pu", "1e", "2/3", "1/3", 0], ["O", "6l", 0.3143, 0.0288, 0.2032]], "relaxed_in": "r²SCAN+U (U = 1 eV on Pu)", "starting_structure": "a calculated one from the Alexandria database"}, "values": {"sites": {"Al": {"Vzz_1e21_V_per_m2": -0.25, "asymmetry": 0.0, "Vzz_axis": "along c", "isotope": "27Al", "quadrupole_coupling_size_MHz": 0.874, "highest_NQR_line_MHz": 0.262}, "Ac": {"Vzz_1e21_V_per_m2": -28.3, "asymmetry": 0.0}, "Pu": {"Vzz_1e21_V_per_m2": null}, "O": {"Vzz_1e21_V_per_m2": 3.1, "asymmetry": 0.99, "isotope": "17O", "quadrupole_coupling_size_MHz": 1.92, "highest_NQR_line_MHz": 0.508}}}, "ground_state": {"method": "r²SCAN+U", "program": "dft", "energy_above_hull_meV_per_atom": 124, "magnetic_order": "ferromagnetic", "kind_of_order_is_decided_in_this_method": false}, "notes_on_the_results": {"notes": ["In 10²¹ V/m², Vzz comes out as +40.4 (asymmetry 0.00) at Pu. That isn't given as a value, since the f shell may be partly filled, and this calculation can't be relied on for which of its orbitals are filled.", "By Löwdin's projections, Al's p orbital along the axis of Vzz holds 0.42 electrons, and the two across it 0.42 each on average. These counts move charge from anions to cations, so they compare only between sites with like neighbours, and to about 0.03 electron. In our tests an imbalance of under 0.2 electron followed the gradient poorly.", "Where the asymmetry is near 1, Vzz's sign and axis say little.", "The remaining notes are on the crystal's structure and ground state.", "The ground state's moments on plutonium are the spins alone, without the orbital moments that spin–orbit coupling brings. The real moments on plutonium, and their order, may be quite different, or they may vanish.", "The magnetic order is undecided, since the lowest states are too close to rank with confidence.", "The gap depends on the order: in r²SCAN+U and on the same k-points, another state, with opposed spins and no net moment, has a gap that is 0.10 eV wider.", "The electrons with a U may settle in several states, and this is the lowest that a search found in this cell."]}, "run_times": {"this_property": ["r²SCAN+U single point with electric field gradients (9 atoms, 392 k-points, spin-polarised): 53 s on 4 vCPUs (Intel Xeon).", "r²SCAN+U single point (9 atoms, 392 k-points, spin-polarised): 64 s on 4 vCPUs (Intel Xeon).", "Together these used 7.8 vCPU-minutes."]}}